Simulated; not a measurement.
{"formula": "MgMn2RuC", "space_group": "P4/mmm", "property": "optical response and colour of a metal", "method": {"name": "r²SCAN", "program": "dft", "known_error": "In our tests on 21 metals, its reflectance near 633 nm missed the measured one by 4 percentage points in the median, but by 19 to 28 in copper, TiN and AuAl₂, and in an earlier test by 38 in VN."}, "notes": ["The spectrum is that of independent particles, without local fields or spin–orbit coupling. The free electrons' damping isn't calculated, but taken as 0.1 eV. The transitions between bands are smeared by 0.1 eV, and their lifetimes, which would smooth peaks and dips, are left out.", "A reflectance is a flat surface's at normal incidence, and the colour is that of its mirror reflection in daylight. They and ε are means over polarisations. The film is free-standing and has that mean ε, and the sunlight is AM1.5G. The sphere is far smaller than the wavelength, and a value for a range is a mean over photon energy. The dip is the lowest clear local minimum from 390 to 750 nm, and its place is only rough.", "These are the figures of the magnetic order that is given, and can change much with that order. The plasma energy and colour can be far off if the moments are false.", "The lowest plasmon is taken as the first energy at which ε₁ rises through zero with an ε₂ under 2, or under 5 if that zero is sharp. The strongest peak of energy loss can lie far higher. Over 8 eV ε₁ often grazes zero, so the plasmon can be many eV wide, and another zero could have counted. Its energy hasn't been tested against measurement.", "The remaining notes are on the crystal's structure and ground state.", "r²SCAN can give a metal moments that are too large, or that the real one lacks, and can choose the wrong order.", "r²SCAN's large moments on Mn made several metals' volumes over 5% too large in our tests."], "values": {"unscreened_plasma_energy_of_free_electrons_eV": 3.57, "least_unscreened_plasma_energy_over_polarisations_eV": 3.4, "polarisation_of_plasmon_and_onset": "none, as they are those of the mean ε", "lowest_plasmon_eV": 15.32, "interband_onset_eV": null, "reflectance_percent": {"450 nm": 49, "550 nm": 48, "633 nm": 47, "650 nm": 48}, "permittivity_at_633_nm": {"ε1": 2.7, "ε2": 15}, "dip_in_reflectance": {"wavelength_nm": 480, "reflectance_percent": 45}, "interband_ε2": {"0.5 eV": 32, "0.75 eV": 27, "1 eV": 18, "1.25 eV": 23, "1.5 eV": 23, "2 eV": 15, "3 eV": 12, "5 eV": 7.4}, "colour_CIELAB": {"L*": 74, "a*": 1, "b*": 0, "C*": 1}, "sunlight_absorbed_by_an_opaque_piece_percent": 48, "daylight_through_a_10_nm_film_percent": 28, "width_of_hyperbolic_range_eV": 0.0, "absorption_of_a_small_sphere_in_water_um2_per_um3": {"400 to 700 nm": 16, "700 to 1350 nm": 5.6}, "mean_interband_ε2_from_800_to_2500_nm": 24}, "structure": {"cell": {"a": 4.04, "c": 4.029}, "sites": [["Mg", "1a", 0, 0, 0], ["Mn", "2e", 0, 0.5, 0.5], ["Ru", "1c", 0.5, 0.5, 0], ["C", "1d", 0.5, 0.5, 0.5]], "relaxed_in": "r²SCAN", "starting_structure": "a calculated one from the Alexandria database"}, "ground_state": {"method": "r²SCAN", "program": "dft", "energy_above_hull_meV_per_atom": 0, "magnetic_order": "antiferromagnetic"}, "notes_on_the_results": {"notes": ["The free electrons' plasma energy is 3.57 eV (3.7 across c and 3.4 along c). The mean ε₁ first rises through zero at 0.91 eV, but with an ε₂ of 20 that is too damped to count as a plasmon. The lowest zero that is sharp, or has little loss, is the plasmon at 15.32 eV.", "Up to 8 eV, the mean ε₂ of the transitions between bands has local peaks of 25 at 1.4 eV and 8.4 at 6.1 eV. It is already over 1 at 0.3 eV, the lowest energy that is looked at, so no onset is given. A clear window, in which it stays under 1 just above the plasmon, is looked for only where the plasmon lies under 5 eV.", "At 633 nm, depending on the polarisation, it reflects 49% across c and 44% along c, a contrast of 5 points.", "The absorption of a small sphere of it in water has no strong, clear peak between 0.5 and 5 eV, but rises to 53 μm² per μm³ by 5 eV. The sphere's plasmon needs ε₁ near −3.5 and a small ε₂.", "From 3.70 eV to 4.58 eV, ε₁ is negative for one polarisation and positive for another, and that is the widest of several such stretches. But to count as hyperbolic it has to be larger in size than ε₂ in both, and no such range is 0.05 eV wide. Within that stretch it comes nearest at 4.36 eV, where ε is 1.3 + 7.8i across c and −1.2 + 8.7i along c."]}, "run_times": {"this_property": ["r²SCAN single point with independent-particle optics (10 atoms, 648 k-points, 324-point k-mesh for the optics, 135 bands, k·p interpolation between the k-points, spin-polarised): 4.2 min on 4 vCPUs (Intel Xeon)."]}}